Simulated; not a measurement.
{"formula": "C11H9F2N3O2", "space_group": "P2_1", "property": "electric field gradients and quadrupole couplings", "method": {"name": "r²SCAN+rVV10", "program": "dft", "known_error": "In our tests on 74 crystals, 83 quadrupole couplings of various elements lay typically 10% from the measured ones, and within 25% four times in five, though small ones can be far off."}, "notes": ["The gradients are for atoms at rest. Vzz is the tensor's principal value of largest size. A coupling is the size of eQVzz/h, for the isotope's tabulated quadrupole moment Q (Stone, IAEA, INDC(NDS)-0833, 2021). A site's number counts its element's sites in the structure's order.", "Our tests had no ²H, and no ¹⁴N in a molecule. Where water or a CH₃, NH₃ or NH₄ group turns, a measured coupling is an average, and can be far smaller.", "The remaining notes are on the crystal's structure and ground state.", "In a crystal of molecules, the gap in r²SCAN+rVV10 was typically 35 to 45% narrower than by G₀W₀ in our tests."], "caution": "Some of these results are doubtful; see the notes after them.", "values": {"sites": {"C1": {"Vzz_1e21_V_per_m2": 2.08, "asymmetry": 0.29}, "C2": {"Vzz_1e21_V_per_m2": 3.3, "asymmetry": 0.09}, "C3": {"Vzz_1e21_V_per_m2": 2.06, "asymmetry": 0.29}, "C4": {"Vzz_1e21_V_per_m2": 5.05, "asymmetry": 0.04}, "C5": {"Vzz_1e21_V_per_m2": -4.33, "asymmetry": 0.85}, "C6": {"Vzz_1e21_V_per_m2": -4.34, "asymmetry": 0.85}, "C7": {"Vzz_1e21_V_per_m2": -0.9, "asymmetry": 1.0}, "C8": {"Vzz_1e21_V_per_m2": -3.12, "asymmetry": 0.97}, "C9": {"Vzz_1e21_V_per_m2": -1.0, "asymmetry": 0.02}, "C10": {"Vzz_1e21_V_per_m2": -2.84, "asymmetry": 0.39}, "C11": {"Vzz_1e21_V_per_m2": 3.85, "asymmetry": 0.5}, "H1": {"Vzz_1e21_V_per_m2": 2.93, "asymmetry": 0.06, "isotope": "2H", "quadrupole_coupling_size_MHz": 0.202, "highest_NQR_line_MHz": 0.155}, "H2": {"Vzz_1e21_V_per_m2": 2.88, "asymmetry": 0.07, "isotope": "2H", "quadrupole_coupling_size_MHz": 0.199, "highest_NQR_line_MHz": 0.153}, "H3": {"Vzz_1e21_V_per_m2": 2.81, "asymmetry": 0.09, "isotope": "2H", "quadrupole_coupling_size_MHz": 0.194, "highest_NQR_line_MHz": 0.15}, "H4": {"Vzz_1e21_V_per_m2": 2.7, "asymmetry": 0.1, "isotope": "2H", "quadrupole_coupling_size_MHz": 0.187, "highest_NQR_line_MHz": 0.144}, "H5": {"Vzz_1e21_V_per_m2": 2.91, "asymmetry": 0.04, "isotope": "2H", "quadrupole_coupling_size_MHz": 0.201, "highest_NQR_line_MHz": 0.153}, "H6": {"Vzz_1e21_V_per_m2": 2.74, "asymmetry": 0.1, "isotope": "2H", "quadrupole_coupling_size_MHz": 0.189, "highest_NQR_line_MHz": 0.146}, "H7": {"Vzz_1e21_V_per_m2": 2.74, "asymmetry": 0.07, "isotope": "2H", "quadrupole_coupling_size_MHz": 0.189, "highest_NQR_line_MHz": 0.145}, "H8": {"Vzz_1e21_V_per_m2": 2.74, "asymmetry": 0.05, "isotope": "2H", "quadrupole_coupling_size_MHz": 0.189, "highest_NQR_line_MHz": 0.144}, "H9": {"Vzz_1e21_V_per_m2": 2.65, "asymmetry": 0.07, "isotope": "2H", "quadrupole_coupling_size_MHz": 0.183, "highest_NQR_line_MHz": 0.14}, "O1": {"Vzz_1e21_V_per_m2": 15.6, "asymmetry": 0.37, "isotope": "17O", "quadrupole_coupling_size_MHz": 9.66, "highest_NQR_line_MHz": 2.82}, "O2": {"Vzz_1e21_V_per_m2": -14.6, "asymmetry": 0.08, "isotope": "17O", "quadrupole_coupling_size_MHz": 9.01, "highest_NQR_line_MHz": 2.7}, "N1": {"Vzz_1e21_V_per_m2": -9.63, "asymmetry": 0.12, "Vzz_axis": "at 64° to its shortest bond (to N)", "isotope": "14N", "quadrupole_coupling_size_MHz": 4.76, "highest_NQR_line_MHz": 3.71}, "N2": {"Vzz_1e21_V_per_m2": -8.47, "asymmetry": 0.88, "Vzz_axis": "at 45° to its shortest bond (to N)", "isotope": "14N", "quadrupole_coupling_size_MHz": 4.19, "highest_NQR_line_MHz": 4.06}, "N3": {"Vzz_1e21_V_per_m2": -4.81, "asymmetry": 0.63, "Vzz_axis": "at 88° to its shortest bond (to C)", "isotope": "14N", "quadrupole_coupling_size_MHz": 2.38, "highest_NQR_line_MHz": 2.16}, "F1": {"Vzz_1e21_V_per_m2": 27.3, "asymmetry": 0.18}, "F2": {"Vzz_1e21_V_per_m2": 27.3, "asymmetry": 0.16}}}, "structure": {"cell": {"a": 8.331, "b": 5.188, "c": 11.984, "beta": 91.9}, "sites": [["C", "2a", 0.0249, -0.0023, 0.1136], ["C", "2a", 0.0357, 0.6965, 0.8222], ["C", "2a", 0.064, 0.3868, 0.2231], ["C", "2a", 0.1718, 0.8675, 0.4507], ["C", "2a", 0.188, 0.9956, 0.0963], ["C", "2a", 0.2259, 0.3739, 0.2025], ["C", "2a", 0.2938, 0.1811, 0.1389], ["C", "2a", 0.3008, 0.1922, 0.5566], ["C", "2a", 0.342, 0.2867, 0.6688], ["C", "2a", 0.4343, 0.5, 0.6961], ["C", "2a", 0.4692, 0.1732, 0.1168], ["H", "2a", 0.0159, 0.5424, 0.2717], ["H", "2a", 0.0518, 0.3496, 0.9228], ["H", "2a", 0.0867, 0.7141, 0.4667], ["H", "2a", 0.1201, 1.0096, 0.3928], ["H", "2a", 0.1629, 0.7089, 0.8079], ["H", "2a", 0.2808, 0.7865, 0.4175], ["H", "2a", 0.4931, 0.6422, 0.646], ["H", "2a", 0.4896, 0.105, 0.0327], ["H", "2a", 0.477, 0.8633, 0.873], ["O", "2a", 0.2074, 0.9829, 0.5582], ["O", "2a", 0.3474, 0.2935, 0.4721], ["N", "2a", 0.3009, 0.1667, 0.7647], ["N", "2a", 0.3629, 0.2933, 0.849], ["N", "2a", 0.4442, 0.4962, 0.8078], ["F", "2a", 0.2507, 0.8055, 0.0346], ["F", "2a", 0.3245, 0.5583, 0.2448]], "relaxed_in": "r²SCAN+rVV10", "starting_structure": "a measured one from the Crystallography Open Database"}, "ground_state": {"method": "r²SCAN+rVV10", "program": "dft", "energy_above_hull_meV_per_atom": 339, "magnetic_order": "none"}, "notes_on_the_results": {"notes": ["By Löwdin's projections, N1's p orbital along the axis of Vzz holds 1.55 electrons, and the two across it 1.09 each on average; N2's p orbital along the axis of Vzz holds 1.46 electrons, and the two across it 1.07 each on average; N3's p orbital along the axis of Vzz holds 1.42 electrons, and the two across it 1.14 each on average. These counts move charge from anions to cations, so they compare only between sites with like neighbours, and to about 0.03 electron. In our tests such counts followed large changes of a gradient, but not always those of about 10%.", "Where the asymmetry is near 1, Vzz's sign and axis say little.", "The remaining notes are on the crystal's structure and ground state.", "Its volume ends 7% smaller than in the measured structure from which it began. The calculation leaves out thermal and zero-point expansion."]}, "run_times": {"this_property": ["r²SCAN+rVV10 single point with electric field gradients (54 atoms, 80 k-points): 26 s on 16 vCPUs (AMD EPYC).", "r²SCAN+rVV10 single point (54 atoms, 80 k-points): 37 s on 16 vCPUs (AMD EPYC).", "Together these used 17 vCPU-minutes."]}}